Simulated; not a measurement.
{"formula": "Ba2Au2Sb", "space_group": "C2/m", "property": "band gap", "method": {"name": "HSE06, without phonons or spin–orbit coupling, but for the values that name the coupling", "program": "dft", "known_error": "In our tests HSE06 closed several narrow gaps, of up to 0.3 eV, and an optical one of 0.75 eV. A zero can also be false where the real crystal has a lower symmetry."}, "structure": {"cell": {"a": 12.198, "b": 4.697, "c": 12.803, "beta": 118.35}, "sites": [["Ba", "4i", 0.0931, 0, 0.3979], ["Ba", "4i", 0.3093, 0, 0.8657], ["Au", "4i", 0.0375, 0, 0.914], ["Au", "4i", 0.3728, 0, 0.3928], ["Sb", "4i", 0.4259, 0, 0.1822]], "relaxed_in": "r²SCAN+rVV10", "starting_structure": "a calculated one from the Alexandria database"}, "values": {"band_gap_eV": 0.0, "band_gap_with_spin_orbit_eV": 0.0}, "ground_state": {"method": "r²SCAN+rVV10", "program": "dft", "energy_above_hull_meV_per_atom": 108, "band_gap_eV": 0.0, "band_gap_with_spin_orbit_eV": 0.0, "magnetic_order": "none"}, "notes_on_the_results": {"notes": ["When HSE06 is made self-consistent with spin–orbit coupling, there is still no gap."]}, "run_times": {"this_property": ["HSE06 single point with band energies (10 atoms, 64 k-points, bands at 8 k-points): 28 s on 16 vCPUs (Intel Xeon).", "r²SCAN+SOC single point with band energies (10 atoms, 120 k-points, with a search for the band edges over many further k-points): 69 s on 16 vCPUs (Intel Xeon).", "HSE06+SOC single point with band energies (10 atoms, 64 k-points, bands at 4 k-points): 4.8 min on 32 vCPUs (Intel Xeon).", "r²SCAN single point (10 atoms, 36 k-points): 17 s on 4 vCPUs (Intel Xeon).", "r²SCAN single point (10 atoms, 384 k-points): 26 s on 16 vCPUs (Intel Xeon).", "r²SCAN single point with band energies (10 atoms, 144 k-points, bands at 218 k-points): 46 s on 16 vCPUs (Intel Xeon).", "Together these used 3.3 vCPU-hours."]}}